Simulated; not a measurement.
{"step": "CH2C* → CHC* + H*", "face": "C54-TiSi₂(111)", "about": "Part of a network of reactions for the thermal atomic layer deposition of TiSi2 on itself. The slab was cut from the crystal at rev-vdW-DF2's lattice (a = 4.805, b = 8.267, c = 8.541 Å), and is 6.9 Å thick, with its lowest 42% of atoms held and Si outermost. In rev-vdW-DF2 it had the lowest surface energy of 26 endings of 9 low-index faces that aren't polar, each in its smallest cell, at chemical potentials midway between those of the film's equilibria with its two neighbouring solids. In rev-vdW-DF2's tests of this slab with Cl, CO and an adatom, a finer k-mesh than the energies' moved an energy of adsorption by up to 0.01 eV (1.1%), a wider cell (where the site was the same) by 0.006 eV (0.5%), and more held layers by 0.04 eV (3.5%), where the percentages are of those energies' mean size. The film is taken to be this form of the crystal, though it may grow in another, or be amorphous.", "method": "Plane-wave PAW DFT in our DFT code. rev-vdW-DF2 made the structures and vibrations, from starts that learned potentials proposed, and r²SCAN+rVV10, optB88-vdW and RPBE are single points on those structures. optB88-vdW is close kin to rev-vdW-DF2, so their agreement shows little, and RPBE has no dispersion, so it binds large fragments too weakly. A star marks what is adsorbed. Each fragment is alone in its cell on a clean face, where a film that grows is crowded and rough. Energies are electronic, with no zero-point energy unless they say so. The slab is Ti24Si48, with its lowest 30 atoms held, in a cell of 1.36 nm² by 22.5 Å, with a dipole correction. Its k-mesh is 2×2 shifted for structures and 3×3 for energies, which are extrapolated from a Gaussian smearing of 0.2 eV. Each energy had a search for lower electronic states. rev-vdW-DF2's also tested for a magnet, and the other methods have spin only where it found one. Wavenumbers are with the slab held still, so by the reduced mass the stretch of a bond to one of its atoms is too low, by up to about half where that atom is much the lighter. Reactants and products are each at their lowest found, and apart, from runs that aren't among those timed here. Atoms count as bonded within 1.22 times the sum of their covalent radii plus 0.1 Å, and hollows of different stacking aren't told apart.", "search": "The learned potential PET-MAD began 18 scans and 40 guesses with the bonds half made, and refined the lowest, which it also tried at 24 other places. Another learned potential climbed from 32 copies of the lowest tops. DFT tried 3 of the lowest paths, and a lower one may exist. Moves between sites and conformers are taken to be faster than the step. One calculator jumped between all these structures, which is the likely cause of any warning on its trajectory's energy.", "known_errors": ["Against 15 barriers of small molecules on Ru, Rh, Ir and NiAl, derived from measurements (three are those of functionals that match molecular beams, one of them RPBE), the mean absolute error was 0.41 eV (46% of the mean size) in rev-vdW-DF2, 0.50 (55%) in r²SCAN+rVV10, 0.35 (39%) in optB88-vdW and 0.16 (18%) in RPBE. On average rev-vdW-DF2 put the 7 from the gas 0.56 eV (77%) too low, the 5 splittings on the surface 0.29 eV (31%) too low and the 3 recombinations 0.28 eV (22%) too high. In rev-vdW-DF2, 29 differences between them of over 0.2 eV (0.87 on average) were 58% off, and 86% had the right sign. So rev-vdW-DF2 missed our pass mark (0.2 eV and 25%, with differences under 50% off and 85% right in sign). RPBE met it. Trends between faces are barely tested. No measured case had a halogen, a precursor or a large ligand, or was on Mo or a silicide.", "A random 162 steps were searched again on PET-MAD alone, about three times as hard and from another seed. In rev-vdW-DF2 its top was over 0.1 eV lower (about 14% of a typical barrier) in 24, and that much higher in 11. Only 10 of the lower ones were converged saddles that lead to the products, and those were at most 0.5 eV lower.", "As a test of the program alone, VASP made r²SCAN+rVV10 single points on the same structures for 1099 steps of smaller fragments without spin. Its barriers differed from our DFT code's by a mean 0.004 eV (0.6% of their mean size), and by at most 0.03."], "outcome": "The top is a saddle that was converged on DFT's forces, with a negative curvature along its mode. DFT relaxations from its two sides gave the structures before and after it. Those could stop at 0.05 eV/Å, so either may be a shelf and no true minimum.", "top_above_the_reactants_eV": {"rev-vdW-DF2": 1.06, "r²SCAN+rVV10": 1.2, "optB88-vdW": 1.1, "RPBE": 1.28, "range": "0.22 eV, 19% of their mean size (0.14 eV without RPBE)"}, "reaction_energy_eV": {"rev-vdW-DF2": 0.28, "r²SCAN+rVV10": 0.36, "optB88-vdW": 0.37, "RPBE": 0.53, "range": "0.25 eV, 65% of their mean size (0.09 eV without RPBE)", "signs": "agree"}, "rates": {"about": "By transition-state theory, at kT/h over the highest in free energy of the top and the two sides, with no tunnelling, diffusion or count of equivalent paths. Where two fragments meet, a constant is per site, and is to be multiplied by both coverages. The adsorbate's atoms vibrate harmonically on a rigid slab, with imaginary modes and those under 50 cm⁻¹ raised to that, which understates the entropy of what is loosely bound.", "°C": [200, 300, 400], "forward": {"rev-vdW-DF2_zero_point_change_to_the_top_eV": -0.17, "rev-vdW-DF2_prefactor_over_the_top_at_300_°C_per_s": "5.2e+12", "log10_rate_constant_per_s": {"rev-vdW-DF2": [3.2, 4.9, 6.1], "r²SCAN+rVV10": [1.7, 3.7, 5.1], "optB88-vdW": [2.7, 4.5, 5.8], "RPBE": [0.8, 2.9, 4.4], "range": [2.4, 2.0, 1.7], "range_without_RPBE": [1.5, 1.2, 1.0]}}, "backward": {"rev-vdW-DF2_zero_point_change_to_the_top_eV": -0.02, "rev-vdW-DF2_prefactor_over_the_top_at_300_°C_per_s": "9.0e+12", "log10_rate_constant_per_s": {"rev-vdW-DF2": [4.9, 6.4, 7.4], "r²SCAN+rVV10": [4.2, 5.8, 6.9], "optB88-vdW": [5.3, 6.7, 7.7], "RPBE": [5.1, 6.5, 7.5], "range": [1.1, 0.9, 0.8], "range_without_RPBE": [1.1, 0.9, 0.8]}}}, "in_rev-vdW-DF2": {"apart": {"CH2C*": "C to 2 Si and 1 Ti; C to 1 Ti", "CHC*": "C to 2 Si and 2 Ti; C to 1 Si and 2 Ti", "H*": "H to 1 Si and 1 Ti"}, "along_the_path": {"before": {"eV_against_the_top_on_the_structures_mesh": -0.55, "parting_C2–H3_Å": 1.1, "bonded": "C to 1 Si and 2 Ti; C to 1 Si and 1 Ti"}, "top": {"eV_against_the_top_on_the_structures_mesh": 0.0, "parting_C2–H3_Å": 1.64, "bonded": "C to 1 Si and 2 Ti; C to 1 Si and 1 Ti; H to 1 Ti"}, "after": {"eV_against_the_top_on_the_structures_mesh": -0.36, "parting_C2–H3_Å": 2.5, "bonded": "C to 1 Si and 2 Ti; C to 1 Si and 1 Ti; H to 1 Si and 1 Ti"}}, "at_the_top": {"bonds_to_the_slab_Å": {"C1–Si(s)": [1.9], "C1–Ti(s)": [2.1, 2.16], "C2–Si(s)": [1.9], "C2–Ti(s)": [2.26], "H3–Ti(s)": [1.79]}, "own_bonds_Å": {"C1–C2": 1.43, "C2–H4": 1.1}, "bader_charge_e": -2.17, "bader_charges_e": {"C1": -1.23, "C2": -0.81, "H3": -0.2, "H4": 0.07}, "work_function_eV": {"clean": 4.68, "with_it": 4.51}, "d_band_centre_of_the_bonded_atoms_when_clean_eV": 1.08, "largest_move_of_a_slab_atom_Å": 0.53, "wavenumbers_cm-1": "916i 295 353 428 515 572 654 902 1052 1155 1578 3012", "structure_Å": "C1 0.00 0.00 0.04; C2 0.65 -0.96 0.88; H3 2.26 -1.07 0.63; H4 0.86 -0.79 1.94; Ti(s) -1.12 0.20 -1.72; Ti(s) 1.81 -0.53 -1.01; Si(s) 0.52 1.82 -0.13; Si(s) 0.26 -2.66 0.15"}}, "run_times": ["a search for a fragment's poses with the learned potential PET-MAD (76 atoms): 107 s on 16 vCPUs (AMD EPYC).", "a search for a step's saddles with the learned potential PET-MAD (76 atoms): 1,297 s on 16 vCPUs (AMD EPYC).", "rev-vdW-DF2 search for a saddle and its ends in our DFT code, with the learned potential PET-MAD choosing the steps (76 atoms): 667 s on 16 vCPUs (Intel Xeon).", "rev-vdW-DF2 relaxation of a slab in our DFT code (72 atoms): 25 s on 16 vCPUs (AMD EPYC).", "rev-vdW-DF2 single point on a slab in our DFT code, with a search for lower electronic states, 3 runs (72 to 76 atoms): 15 to 176 s each on 16 vCPUs (AMD EPYC).", "r²SCAN+rVV10 single point on a slab in our DFT code, with a search for lower electronic states, 2 runs (72 to 76 atoms): 68 to 142 s each on 16 vCPUs (AMD EPYC).", "optB88-vdW single point on a slab in our DFT code, with a search for lower electronic states, 2 runs (72 to 76 atoms): 23 to 56 s each on 16 vCPUs (AMD EPYC).", "RPBE single point on a slab in our DFT code, with a search for lower electronic states, 2 runs (72 to 76 atoms): 31 to 37 s each on 16 vCPUs (AMD EPYC).", "searches for saddles and their ends with a learned potential, and not DFT (76 atoms): 32 s on one shared H100.", "rev-vdW-DF2 force constants of an adsorbate by finite differences in our DFT code (76 atoms): 309 s on 16 vCPUs (AMD EPYC)."]}